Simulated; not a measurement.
{"what": "The least recoil energy that knocks Cl off a surface, as in sputtering and in the ion step of plasma atomic layer etching", "surface": "β-Si₃N₄(0001) with 6.0 Cl and 6.0 NH per nm²", "kick": "It's given to the Cl atom, along the outward normal.", "series": "Other records change the material, its ending, the modifier, its coverage, the kicked atoms or the angle.", "method": "Born–Oppenheimer molecular dynamics in plane-wave PAW DFT, with r²SCAN in VASP, a cutoff of 400 eV and no dipole correction. It has Γ alone, Gaussian smearing of 0.08 eV, whose free energy it follows, and the PAW files Cl, H, N and Si.", "search": "The kicked atoms are given one common velocity, and the rest start still, at 0 K. Velocity Verlet moves them on VASP's forces, with no thermostat and a time step that keeps each move under about 0.1 Å. As bonds stretch, the electrons are solved again from spin-polarised starts, and a lower state is taken. A trial near the threshold then goes back to about where that state became the lower. The energy that it still gains is added to the outward motion of the kicked atoms and their ligands. A trial ends once the leading atom has turned back, or has come clear, with whatever it carries, by 2.5 Å more than the covalent radii's sum and at least 4 Å, or by 0.8 Å less once it's over the whole slab and pulled by under 0.2 eV/Å. One that does neither in 1.6 ps or 700 steps, or that nears the slab's next image, counts as not leaving. One that is clear counts as leaving if it has energy to spare. That is its kinetic energy along the normal, less the binding that remains and the numerical drift of the total energy, of which a hot molecule, or one with atoms that weren't kicked, is charged only its rise's share. The binding comes from the slab and the fragment calculated apart, each neutral and as it stands. Kicks are tried until one that takes it off and one that doesn't lie within 6%. That assumes that a stronger kick never does less, which can fail where the atom runs into others or can take them with it. Where that seemed likely, a weaker kick was tried too.", "limits": "This is one site and one direction, and counts only the first flight. What leaves is taken to be neutral, and the electrons stay in their lowest state that was found. Their total spin is free to change, which a real flight may be too quick for, and would then cost more. There are no vibrations, which would spread the threshold, and no spin–orbit coupling, which would lower it for a heavy open-shell atom. It isn't the ion energy at which sputtering begins, since an ion passes on only part of its energy, and that has to be turned outwards.", "check_against_measurements": "Three thresholds in r²SCAN were checked against electron-beam damage. A threshold's largest part is the energy to free an atom, which was checked by 24 elements' cohesive energies, without zero-point or spin–orbit terms. In r²SCAN those are a mean of 0.36 eV (6%) off, and the differences between elements 0.51 eV (25%), of which 94% have the right sign. The three thresholds meet the marks that were set beforehand, and those differences miss theirs, of 20%. Neither check has a surface of this sort, so it's unchecked.", "slab": "Cl₉H₂₇N₆₀Si₄₅, over 150 Å². The slab was cut from the bulk crystal, with five atomic planes. Its lowest layers are held at the bulk's places, and their cut bonds are capped with H. Its top was annealed with the learned potential PET-MAD-S 1.6, and r²SCAN+rVV10 then chose among several forms. The crystal's own narrow channels run straight through the slab, to its held back. Its lowest empty level lies at its back. Its lattice is r²SCAN+rVV10's, from our DFT code. Its free atoms were relaxed in r²SCAN in VASP, to a largest force of 0.03 eV/Å.", "threshold_in_r²SCAN": {"eV": 5.58, "between_eV": [5.561, 5.867], "found": "where the spare energy vanishes, by interpolation", "the_Cl_leaves_just_above_it_as": "Cl", "ratio_to_the_frozen_removal_energy": 1.15}, "doubts": ["Some of these results are doubtful; see the notes after them."], "the_kicked_atoms": {"about": "In r²SCAN, before the kick. Bonds are judged by distance, up to 1.25 times the covalent radii's sum, but none is counted between a compound's cations, and only one for an H on a non-metal. Bader's charges scatter by about 0.1 e between like atoms.", "kicked_mass_Da": 35.5, "depth_of_the_Cl_under_the_highest_atom_Å": 0.0, "bonds_to_the_rest_Å": {"Cl–Si": [2.07]}, "Bader_charges_e": {"the_kicked_Cl": -0.76, "mean_of_the_atoms_that_hold_it": {"Si": 3.04}}, "the_slab's_gap_on_these_k_points_eV": 4.94}, "frozen_removal_energy": {"about": "The energy to take the kicked atoms far away with every atom frozen, theirs and the slab's, as single points on the r²SCAN structure. The slab and the free atoms are each neutral, and each the lowest that a few starting spins led to. The other methods start from r²SCAN's electronic states, and only rVV10 has long-range dispersion. Nothing relaxes, so it's more than a desorption energy.", "eV": {"r²SCAN": 4.84, "r²SCAN+rVV10": 4.99, "PBEsol": 5.1, "RPBE": 4.44, "HSE06": 4.79}, "the_methods": "agree that it costs energy", "spread_eV": 0.66, "spread_%_of_r²SCAN's": 13.6, "moments_in_r²SCAN_μB": {"free Cl": 1, "the slab that is left": 1.0}}, "trials_in_r²SCAN": [{"kick_eV": 5.561, "outcome": "Cl comes clear, but would fall back", "after_fs": 76, "steps_calculated": 53, "highest_rise_Å": 2.71, "kinetic_energy_along_the_normal_eV": 1.03, "binding_that_remains_eV": 1.03, "spare_eV": -0.02, "gained_by_changes_of_spin_state_eV": 0.04, "drift_of_the_total_energy_%_of_the_kick": 0.3}, {"kick_eV": 5.867, "outcome": "Cl leaves", "after_fs": 72, "steps_calculated": 48, "highest_rise_Å": 2.74, "kinetic_energy_along_the_normal_eV": 1.33, "binding_that_remains_eV": 1.0, "spare_eV": 0.31, "gained_by_changes_of_spin_state_eV": 0.06, "drift_of_the_total_energy_%_of_the_kick": 0.4}, {"kick_eV": 7.079, "outcome": "Cl leaves", "after_fs": 60, "steps_calculated": 40, "highest_rise_Å": 2.79, "kinetic_energy_along_the_normal_eV": 2.57, "binding_that_remains_eV": 0.92, "spare_eV": 1.63, "gained_by_changes_of_spin_state_eV": 0.07, "drift_of_the_total_energy_%_of_the_kick": 0.4}], "the_slowest_flight_that_left": {"about": "In r²SCAN, after the kick of 5.867 eV. The rise, the kinetic energy and the pull are along the normal, for the centre of mass of the kicked atoms with any ligands that hung on them, less any that have broken away. Their moment is that within the PAW spheres, which hold only part of it.", "columns": ["fs", "rise_Å", "kinetic_energy_eV", "the_cell's_potential_energy_eV", "pull_back_eV_per_Å", "moment_μB"], "rows": [[10.3, 0.56, 4.82, 1.01, 2.67, 0.0], [20.8, 1.06, 3.53, 2.23, 2.4, 0.0], [32.8, 1.54, 2.51, 3.24, 1.83, 0.0], [46.3, 2.0, 1.81, 3.9, 1.24, 0.0], [64.3, 2.53, 1.43, 4.23, 0.52, 0.31]], "hardest_pull_eV_per_Å": 2.69, "at_a_rise_of_Å": 0.64, "as_Cl_comes_clear": {"angle_from_the_normal_deg": 10, "kinetic_energy_of_its_sideways_motion_eV": 0.04, "kinetic_energy_of_the_slab_eV": 0.22, "largest_move_of_an_atom_of_the_slab_Å": 0.18}}, "least_energy_of_a_particle_that_could_give_the_kick": {"about": "By the kinematics of one elastic head-on collision, from the r²SCAN threshold. They hold only for one direct hit from behind the atom, as by an electron that has crossed a thin foil, and aren't thresholds for a plasma's ions.", "an_ion_eV": {"He": 15.3, "Ne": 6.03, "Ar": 5.6, "Kr": 6.68, "Xe": 8.33}, "an_electron_keV": 83.3}, "tests_of_the_method": {"The frozen removal energy in r²SCAN on a shifted 2×2 mesh": {"eV": 4.84, "difference_eV": 0.0, "difference_%": 0.0}}, "structure": {"about": "In Å, with atoms counted from 0.", "cell": [[13.158, 0.0, 0.0], [-6.579, 11.395, 0.0], [0.0, 0.0, 22.8]], "symbols": ["Si", "Si", "Si", "Si", "Si", "Si", "Si", "Si", "Si", "N", "N", "N", "N", "N", "N", "N", "N", "N", "N", "N", "N", "Si", "Si", "Si", "Si", "Si", "Si", "Si", "Si", "Si", "N", "N", "N", "N", "N", "N", "N", "N", "N", "N", "N", "N", "Si", "Si", "Si", "Si", "Si", "Si", "Si", "Si", "Si", "N", "N", "N", "N", "N", "N", "N", "N", "N", "N", "N", "N", "Si", "Si", "Si", "Si", "Si", "Si", "Si", "Si", "Si", "N", "N", "N", "N", "N", "N", "N", "N", "N", "N", "N", "N", "Si", "Si", "Si", "Si", "Si", "Si", "Si", "Si", "Si", "N", "N", "N", "N", "N", "N", "N", "N", "N", "N", "N", "N", "H", "H", "H", "H", "H", "H", "H", "H", "H", "H", "H", "H", "H", "H", "H", "H", "H", "H", "H", "H", "H", "H", "H", "H", "H", "H", "H", "Cl", "Cl", "Cl", "Cl", "Cl", "Cl", "Cl", "Cl", "Cl"], "positions": [[1.52, 2.207, 3.197], [1.52, 9.804, 3.197], [8.099, 6.006, 3.197], [3.908, 4.011, 3.197], [10.487, 0.212, 3.197], [-2.672, 7.809, 3.197], [1.152, 5.177, 3.197], [7.731, 1.378, 3.197], [7.731, 8.975, 3.197], [2.193, 3.798, 3.197], [8.772, 0.0, 3.197], [-4.386, 7.597, 3.197], [-0.203, 9.989, 3.197], [6.376, 6.19, 3.197], [-0.203, 2.392, 3.197], [4.609, 2.426, 3.197], [4.609, 10.023, 3.197], [-1.97, 6.225, 3.197], [-4.406, 10.375, 3.197], [2.173, 6.577, 3.197], [8.752, 2.779, 3.197], [5.059, 1.591, 4.649], [5.059, 9.188, 4.649], [-1.52, 5.39, 4.649], [-3.908, 11.183, 4.649], [2.672, 7.384, 4.649], [9.251, 3.586, 4.649], [-1.152, 10.017, 4.649], [5.427, 6.218, 4.649], [-1.152, 2.42, 4.649], [4.386, 0.0, 4.649], [4.386, 7.597, 4.649], [-2.193, 3.798, 4.649], [0.203, 5.205, 4.649], [6.782, 1.406, 4.649], [6.782, 9.003, 4.649], [1.97, 1.372, 4.649], [1.97, 8.969, 4.649], [8.549, 5.171, 4.649], [4.406, 4.818, 4.649], [10.985, 1.02, 4.649], [-2.173, 8.617, 4.649], [1.512, 2.209, 6.097], [1.513, 9.806, 6.097], [8.092, 6.008, 6.097], [3.91, 4.004, 6.097], [10.489, 0.205, 6.097], [-2.669, 7.802, 6.097], [1.156, 5.182, 6.097], [7.736, 1.384, 6.097], [7.736, 8.981, 6.097], [2.193, 3.798, 6.106], [8.772, 0.0, 6.106], [-4.386, 7.597, 6.106], [-0.215, 9.984, 6.098], [6.364, 6.185, 6.098], [-0.215, 2.387, 6.098], [4.619, 2.419, 6.098], [4.619, 10.016, 6.098], [-1.96, 6.217, 6.098], [-4.405, 10.388, 6.098], [2.174, 6.589, 6.098], [8.753, 2.791, 6.098], [5.069, 1.588, 7.557], [5.069, 9.184, 7.557], [-1.51, 5.386, 7.557], [-3.91, 11.193, 7.557], [2.669, 7.395, 7.557], [9.248, 3.596, 7.557], [-1.159, 10.009, 7.557], [5.42, 6.211, 7.557], [-1.16, 2.413, 7.557], [4.386, 0.0, 7.651], [4.386, 7.597, 7.651], [-2.193, 3.798, 7.651], [0.207, 5.188, 7.551], [6.786, 1.39, 7.551], [6.786, 8.987, 7.55], [1.983, 1.384, 7.55], [1.983, 8.98, 7.551], [8.561, 5.182, 7.551], [4.39, 4.824, 7.551], [10.969, 1.025, 7.55], [-2.189, 8.622, 7.551], [1.537, 2.222, 8.992], [1.538, 9.819, 8.993], [8.117, 6.021, 8.993], [3.886, 4.019, 8.993], [10.465, 0.22, 8.992], [-2.693, 7.817, 8.993], [1.155, 5.154, 8.993], [7.735, 1.356, 8.993], [7.735, 8.953, 8.992], [2.193, 3.798, 9.067], [8.772, 0.0, 9.067], [-4.386, 7.597, 9.067], [-0.141, 9.986, 8.922], [6.438, 6.188, 8.922], [-0.141, 2.389, 8.922], [4.58, 2.481, 8.922], [4.58, 10.078, 8.922], [-1.999, 6.279, 8.922], [-4.44, 10.323, 8.922], [2.139, 6.525, 8.922], [8.718, 2.727, 8.922], [4.546, 1.866, 2.36], [4.546, 9.463, 2.36], [-2.033, 5.664, 2.36], [-3.89, 10.602, 2.359], [2.69, 6.803, 2.359], [9.268, 3.005, 2.359], [-0.657, 10.323, 2.36], [5.922, 6.525, 2.36], [-0.657, 2.727, 2.36], [1.971, 1.461, 2.0], [1.971, 9.058, 2.0], [8.55, 5.26, 2.0], [4.328, 4.775, 2.0], [10.907, 0.976, 2.0], [-2.251, 8.573, 2.0], [0.28, 5.159, 2.0], [6.859, 1.361, 2.0], [6.859, 8.958, 2.0], [4.576, 1.95, 9.787], [4.576, 9.547, 9.787], [-2.004, 5.748, 9.786], [-3.978, 10.585, 9.787], [2.6, 6.787, 9.787], [9.179, 2.989, 9.787], [-0.599, 10.255, 9.787], [5.98, 6.458, 9.786], [-0.599, 2.658, 9.787], [2.047, 1.35, 10.796], [2.047, 8.947, 10.797], [8.625, 5.149, 10.797], [4.387, 4.896, 10.797], [10.966, 1.098, 10.796], [-2.192, 8.694, 10.797], [0.145, 5.149, 10.797], [6.725, 1.35, 10.797], [6.724, 8.947, 10.796]], "held_atoms": [0, 1, 2, 3, 4, 5, 6, 7, 8, 9, 10, 11, 12, 13, 14, 15, 16, 17, 18, 19, 20, 21, 22, 23, 24, 25, 26, 27, 28, 29, 30, 31, 32, 33, 34, 35, 36, 37, 38, 39, 40, 41, 105, 106, 107, 108, 109, 110, 111, 112, 113, 114, 115, 116, 117, 118, 119, 120, 121, 122], "kicked_atoms": [132], "direction_of_the_kick": [0, 0, 1], "moves_of_over_0.2_Å_by_the_end_of_the_trial_at_5.867_eV": {"Cl 132": [-0.13, 0.23, 2.74]}}, "notes_on_the_results": {"doubts": ["At 5.561 eV much binding remained where the trajectory stopped, 1.03 eV (19% of the kick). That usually means that the fragment still shares charge with the slab, which r²SCAN exaggerates. Any further loss to the slab is neglected.", "At 5.867 eV much binding remained where the trajectory stopped, 1.00 eV (17% of the kick). That usually means that the fragment still shares charge with the slab, which r²SCAN exaggerates. Any further loss to the slab is neglected."]}, "run_times": ["r²SCAN relaxation in VASP (141 atoms): 356 s on 32 vCPUs (AMD EPYC).", "single point in VASP (r²SCAN), 7 runs (140 to 141 atoms): 83 to 434 s each on 32 vCPUs (AMD EPYC, Intel Xeon).", "single points of a free atom or molecule in VASP, in several spin states (r²SCAN) (1 atoms): 31 s on 16 vCPUs (AMD EPYC).", "a leg of a r²SCAN trajectory in VASP, 3 runs (141 atoms): 1,726 to 2,428 s each on 32 vCPUs (AMD EPYC, Intel Xeon).", "single points in VASP (r²SCAN, r²SCAN+rVV10, PBEsol, RPBE), 2 runs (140 to 141 atoms): 182 to 316 s each on 32 vCPUs (AMD EPYC).", "single points of a free atom or molecule in VASP, in several spin states (r²SCAN, r²SCAN+rVV10, PBEsol, RPBE) (1 atoms): 41 s on 16 vCPUs (AMD EPYC).", "r²SCAN single point in VASP, with Bader's charges by critic2 (141 atoms): 138 s on 32 vCPUs (AMD EPYC).", "single points in VASP (r²SCAN, HSE06), 2 runs (140 to 141 atoms): 501 to 999 s each on 32 vCPUs (AMD EPYC).", "single points of a free atom or molecule in VASP, in several spin states (r²SCAN, HSE06) (1 atoms): 42 s on 16 vCPUs (Intel Xeon)."]}